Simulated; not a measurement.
{"material": "amorphous SiO₂/largely crystalline HfO₂ with an oxide layer of 50% Gd and 50% Yb", "family": "dipole layers between amorphous silica and largely crystalline hafnia", "design": {"dopant": "Gd", "codopant": "Yb", "share": 50}, "added_cations_1e14_per_cm2": {"Gd": 3.63, "Yb": 3.63}, "method": "Learned potentials made this structure. NEP89 quenched the two films, and PET-MAD relaxed them, and then, with every mass set to 25 u, melted the middle of the stack at 5000 K, held it at 3200 K for 4.5 ps, cooled it to 1400 K in 9 ps and then to 100 K, and relaxed it. r²SCAN in VASP at 420 eV (PAW, Γ point, dipole correction) then relaxed it for up to 12 steps, towards 0.12 eV/Å. Atoms tagged 0 stayed where the potentials put them, and those tagged 2 moved as one body. A threshold shift is the vacuum step of a blank, which is the same stack with a layer of HfO₂, less this stack's. The learned potential is poor for open 4f shells, so it melted Y in place of Gd, and only the DFT relaxation tells the two apart. There Gd is trivalent, with its 4f electrons held in the core, so their levels are left out of the gap. The learned potential is poor for open 4f shells, so it melted Lu in place of Yb, and only the DFT relaxation tells the two apart. There Yb is trivalent, with its 4f electrons held in the core, so their levels are left out of the gap. Our DFT code has no PAW file of Eu, Gd or Yb with 4f in the core, so VASP calculated these cells. The undoped ones are our DFT code's.", "check_against_measurements": "This method missed its check: for six elements, differences between mean shifts were 0.32 V off, where 0.25 was allowed and predicting no change gives 0.44. That supports a large change's direction, and not its size. The other quantities are unchecked. Measured with Gd alone, in other stacks: about −0.35 V from a cap of unknown dose, though +0.11 V without the gate's silicon overlayer (Caraveo-Frescas et al., Applied Physics Letters, 2012). No measured shift was compared for Yb.", "limits": "There is no silicon channel, gate metal or fixed charge, and the layer was put at the interface by hand. The potentials have no explicit long-range electrostatics. PET-MAD's energies favour large dipoles more than r²SCAN's do, so it probably exaggerates differences between layers. The slab's free faces can set its gap. The melt's height is fixed by an assumed volume for each oxide, which the added thickness mostly repeats.", "note": "This is one small glass. Its step scatters from glass to glass by 0.6 to 1.2 V, depending on the layer, so only the mean of many is a prediction. A state's shares are of its weight inside VASP's PAW spheres, and another division would give other shares.", "zero_of_the_shifts": "The blank only adds HfO₂ to HfO₂, which should shift nothing, yet its vacuum step lies 0.26 ± 0.05 V from that of the stack with no layer, for an unknown cause. So the zero of these shifts is unsure by about that much, and those from the blank were mostly more negative than the measured ones.", "threshold_shift_of_all_cells_V": {"mean": -0.424, "standard_error": 0.083, "cells": 128, "mean_from_the_stack_with_no_layer": -0.159}, "r2SCAN": {"vacuum_step_hafnia_less_silica_eV": 0.617, "slab_gap_eV": 2.933, "highest_filled_state_shares": {"Si": 0.0, "O": 0.86, "Hf": 0.14, "Yb": 0.0, "Gd": 0.0}, "lowest_empty_state_shares": {"Si": 0.16, "O": 0.38, "Hf": 0.01, "Yb": 0.07, "Gd": 0.39}, "threshold_shift_V": -2.143, "largest_force_left_eV_per_angstrom": 0.784, "dopants": {"Gd": {"effective_coordination_number": 4.14, "oxygen_bond_angstrom": 2.215, "share_of_its_oxygens_on_Si": 0.88, "share_of_its_oxygens_on_Hf": 0.31}, "Yb": {"effective_coordination_number": 4.14, "oxygen_bond_angstrom": 2.144, "share_of_its_oxygens_on_Si": 0.41, "share_of_its_oxygens_on_Hf": 0.59}}, "Si_O_Si_bridges": 39, "oxygens_on_one_Si": 19, "O_O_bonds": 0}, "structure_from_the_learned_potentials": {"cell_angstrom": [10.5, 10.5, 29.0], "elements": "Si Si O O Si O Si O Si Si O O O O O O Si O O Si O O Si O O O O O Si O O O O Si O O Si Si O O Si O Si Si O O Si Si O O O O O O Si O O O O O O O Si O O Si O Si Si O O Si O O O Hf Hf O Hf Hf O Hf Hf O O O O O O Hf O O O O O O O O O Hf Hf O O O Hf Hf O O O Hf O O O O Hf O Hf O O Hf Hf O Hf Hf Hf Hf O O O O O Hf O Hf O O O O O Hf O O O Hf Yb O Yb Yb Gd Gd O O O O O O O Gd O O Yb Gd O O", "tags": "10101111000111100010000110110000000110011110001110101001110001100001000111221222111212212211122122212112111212222121112212112121112222112121112211111111111111111111", "positions_angstrom": [[0.6, 7.303, 13.018], [3.743, 7.962, 6.17], [7.159, 7.229, 12.811], [6.683, 7.696, 8.065], [8.339, 8.252, 12.19], [9.326, 10.361, 9.933], [4.863, 1.012, 12.194], [2.634, 5.504, 9.197], [7.82, 4.75, 7.223], [2.595, 2.684, 7.499], [5.491, 1.182, 6.336], [0.93, 6.76, 14.543], [5.539, 5.066, 12.502], [9.352, 6.443, 16.15], [4.883, 0.27, 10.689], [7.615, 5.301, 8.741], [2.109, 6.927, 8.479], [10.08, 1.79, 8.336], [6.075, 6.713, 10.477], [6.416, 6.373, 8.949], [4.412, 10.348, 8.298], [3.906, 3.559, 7.818], [4.159, 0.345, 6.762], [1.672, 7.853, 9.681], [3.796, 0.002, 12.862], [9.396, 4.462, 7.06], [0.664, 3.356, 13.343], [4.316, 2.531, 12.306], [6.806, 7.455, 6.453], [1.114, 6.364, 7.347], [6.284, 1.548, 8.833], [2.072, 2.208, 8.936], [2.573, 7.153, 5.318], [4.028, 4.717, 8.939], [5.128, 5.672, 8.286], [10.44, 2.469, 10.72], [8.645, 9.033, 9.382], [6.64, 1.864, 7.267], [7.368, 5.939, 6.198], [1.757, 8.42, 12.734], [8.66, 4.892, 16.176], [9.603, 7.933, 13.139], [10.019, 2.694, 14.318], [9.496, 8.738, 6.525], [3.752, 9.564, 5.87], [1.523, 3.654, 6.826], [0.417, 7.059, 16.258], [0.672, 1.55, 9.564], [4.482, 4.11, 10.344], [0.493, 5.216, 5.13], [0.481, 6.063, 12.015], [6.892, 3.44, 6.99], [8.635, 4.012, 17.567], [9.544, 8.254, 8.086], [1.056, 6.641, 5.755], [8.57, 7.935, 10.601], [7.005, 9.657, 9.372], [1.343, 0.272, 10.259], [3.296, 7.754, 7.734], [2.926, 1.389, 6.609], [8.011, 1.134, 6.87], [9.533, 4.076, 15.075], [4.316, 4.111, 11.96], [10.473, 7.84, 5.573], [5.292, 7.533, 5.837], [9.605, 1.288, 6.842], [10.063, 10.273, 6.46], [5.702, 0.105, 9.291], [0.107, 3.94, 6.122], [7.954, 8.522, 5.983], [10.096, 2.412, 5.733], [5.778, 6.65, 12.078], [5.874, 3.377, 17.784], [0.874, 9.229, 19.994], [2.17, 3.92, 22.053], [8.889, 0.419, 23.435], [7.52, 2.209, 17.983], [4.888, 7.424, 21.86], [3.643, 0.421, 23.444], [6.304, 2.17, 22.334], [7.734, 1.782, 16.026], [1.933, 9.11, 18.054], [2.155, 2.38, 18.598], [10.14, 3.923, 21.849], [3.612, 2.232, 19.95], [10.139, 0.422, 21.853], [4.939, 2.174, 23.811], [5.81, 9.322, 14.819], [4.888, 0.425, 21.857], [1.056, 5.671, 22.335], [0.817, 2.054, 20.216], [5.925, 0.493, 17.96], [8.619, 0.299, 18.06], [10.137, 7.422, 21.85], [2.169, 7.423, 22.055], [5.973, 9.4, 20.146], [10.187, 2.174, 23.809], [7.747, 9.172, 23.859], [7.746, 5.667, 23.864], [4.276, 0.58, 16.606], [6.303, 9.171, 22.337], [0.621, 8.722, 16.258], [8.853, 2.278, 19.568], [2.496, 2.171, 23.87], [9.86, 7.341, 19.835], [10.035, 0.437, 19.699], [0.893, 5.754, 20.22], [2.497, 9.172, 23.869], [0.788, 0.559, 18.06], [3.641, 7.421, 23.446], [7.418, 0.421, 22.043], [4.889, 3.928, 21.859], [2.168, 0.421, 22.056], [8.771, 9.034, 19.801], [1.056, 2.171, 22.338], [6.203, 2.134, 20.109], [7.191, 9.35, 18.588], [2.978, 7.547, 18.526], [10.188, 9.167, 23.809], [8.892, 7.417, 23.436], [9.854, 4.025, 19.681], [7.745, 2.168, 23.858], [4.823, 0.597, 19.837], [7.072, 0.495, 14.513], [1.055, 9.17, 22.338], [2.048, 5.811, 18.538], [7.419, 3.921, 22.044], [0.355, 7.286, 18.083], [0.839, 3.914, 18.334], [6.971, 7.933, 17.355], [7.415, 7.419, 22.051], [3.641, 3.921, 23.446], [10.187, 5.668, 23.806], [8.892, 3.918, 23.434], [3.129, 9.544, 16.142], [3.366, 10.499, 18.57], [4.938, 5.672, 23.821], [0.281, 1.762, 15.365], [2.495, 5.672, 23.866], [5.087, 3.935, 19.689], [8.377, 9.625, 15.294], [6.033, 5.471, 20.238], [4.94, 9.174, 23.815], [6.301, 5.669, 22.342], [7.356, 7.75, 15.367], [1.548, 5.864, 16.569], [5.631, 3.706, 15.692], [9.965, 0.125, 16.283], [8.524, 1.132, 11.47], [2.617, 9.312, 10.892], [6.418, 1.189, 12.606], [8.834, 5.711, 19.708], [7.971, 9.781, 12.488], [2.883, 4.647, 12.444], [8.864, 1.85, 13.517], [7.184, 5.258, 15.606], [4.003, 4.723, 15.166], [3.709, 8.771, 14.113], [3.379, 4.388, 18.692], [4.537, 7.565, 12.469], [1.05, 4.204, 11.48], [2.032, 4.65, 14.724], [3.103, 2.109, 16.842], [5.339, 1.518, 15.168]]}, "structure_after_r2SCAN": {"cell_angstrom": [10.5, 10.5, 29.0], "elements": "Si Si O O Si O Si O Si Si O O O O O O Si O O Si O O Si O O O O O Si O O O O Si O O Si Si O O Si O Si Si O O Si Si O O O O O O Si O O O O O O O Si O O Si O Si Si O O Si O O O Hf Hf O Hf Hf O Hf Hf O O O O O O Hf O O O O O O O O O Hf Hf O O O Hf Hf O O O Hf O O O O Hf O Hf O O Hf Hf O Hf Hf Hf Hf O O O O O Hf O Hf O O O O O Hf O O O Hf Yb O Yb Yb Gd Gd O O O O O O O Gd O O Yb Gd O O", "tags": "10101111000111100010000110110000000110011110001110101001110001100001000111221222111212212211122122212112111212222121112212112121112222112121112211111111111111111111", "positions_angstrom": [[0.922, 6.966, 12.887], [3.743, 7.962, 6.17], [7.432, 7.093, 12.749], [6.683, 7.696, 8.065], [8.658, 8.07, 12.187], [9.446, 10.331, 9.871], [5.156, 0.786, 12.28], [2.643, 5.51, 9.207], [7.82, 4.75, 7.223], [2.595, 2.684, 7.499], [5.491, 1.182, 6.336], [1.503, 6.39, 14.324], [5.94, 4.866, 12.279], [10.127, 6.032, 16.117], [4.981, 0.12, 10.718], [7.615, 5.301, 8.741], [2.109, 6.927, 8.479], [10.08, 1.79, 8.336], [6.089, 6.782, 10.471], [6.416, 6.373, 8.949], [4.412, 10.348, 8.298], [3.906, 3.559, 7.818], [4.159, 0.345, 6.762], [1.642, 7.891, 9.634], [4.072, -0.17, 13.003], [9.396, 4.462, 7.06], [1.15, 2.997, 13.068], [4.706, 2.352, 12.228], [6.806, 7.455, 6.453], [1.114, 6.364, 7.347], [6.284, 1.548, 8.833], [2.072, 2.208, 8.936], [2.573, 7.153, 5.318], [4.028, 4.717, 8.939], [5.128, 5.672, 8.286], [10.455, 2.505, 10.656], [8.715, 9.012, 9.386], [6.64, 1.864, 7.267], [7.368, 5.939, 6.198], [1.907, 8.261, 12.591], [9.427, 4.471, 16.16], [9.873, 7.453, 13.073], [10.646, 2.303, 14.157], [9.496, 8.738, 6.525], [3.752, 9.564, 5.87], [1.523, 3.654, 6.826], [1.19, 6.693, 16.135], [0.663, 1.53, 9.556], [4.515, 3.996, 10.28], [0.493, 5.216, 5.13], [0.826, 5.834, 11.768], [6.892, 3.44, 6.99], [9.638, 3.552, 17.512], [9.544, 8.254, 8.086], [1.056, 6.641, 5.755], [8.716, 7.871, 10.563], [7.092, 9.661, 9.352], [1.389, 0.313, 10.313], [3.296, 7.754, 7.734], [2.926, 1.389, 6.609], [8.011, 1.134, 6.87], [10.287, 3.674, 15.002], [4.647, 3.936, 11.917], [10.473, 7.84, 5.573], [5.292, 7.533, 5.837], [9.605, 1.288, 6.842], [10.063, 10.273, 6.46], [5.75, 0.074, 9.288], [0.107, 3.94, 6.122], [7.954, 8.522, 5.983], [10.096, 2.412, 5.733], [6.028, 6.504, 12.102], [6.986, 2.906, 17.829], [1.974, 8.802, 19.881], [3.309, 3.452, 21.931], [10.029, -0.049, 23.313], [8.588, 1.749, 17.972], [6.027, 6.956, 21.737], [4.782, -0.047, 23.322], [7.443, 1.702, 22.212], [8.954, 1.132, 16.073], [2.941, 8.71, 17.939], [3.295, 1.876, 18.425], [11.28, 3.455, 21.726], [4.714, 1.814, 19.801], [11.278, -0.046, 21.73], [6.078, 1.706, 23.689], [6.495, 9.231, 15.123], [6.028, -0.043, 21.734], [2.196, 5.203, 22.212], [1.949, 1.602, 20.08], [7.026, -0.002, 17.909], [9.681, -0.192, 18.115], [11.277, 6.954, 21.727], [3.308, 6.955, 21.932], [7.049, 8.958, 20.081], [11.326, 1.706, 23.686], [8.886, 8.704, 23.736], [8.885, 5.199, 23.741], [5.48, -0.029, 16.486], [7.443, 8.703, 22.214], [1.526, 8.328, 15.963], [9.983, 1.832, 19.492], [3.635, 1.703, 23.748], [10.952, 6.86, 19.754], [11.148, -0.015, 19.614], [2.063, 5.303, 20.029], [3.636, 8.704, 23.747], [1.816, 0.142, 17.89], [4.78, 6.953, 23.324], [8.558, -0.047, 21.921], [6.028, 3.46, 21.737], [3.308, -0.047, 21.934], [9.854, 8.49, 19.75], [2.195, 1.703, 22.216], [7.307, 1.659, 20.028], [8.264, 8.85, 18.58], [3.974, 7.084, 18.243], [11.327, 8.699, 23.687], [10.032, 6.949, 23.313], [11.023, 3.536, 19.567], [8.884, 1.7, 23.735], [5.906, 0.161, 19.739], [7.937, 0.144, 14.519], [2.194, 8.702, 22.215], [3.074, 5.35, 18.255], [8.558, 3.453, 21.922], [1.309, 6.983, 17.905], [1.966, 3.415, 18.134], [7.809, 7.482, 17.341], [8.554, 6.951, 21.929], [4.78, 3.453, 23.323], [11.327, 5.2, 23.684], [10.031, 3.45, 23.311], [3.938, 9.238, 16.149], [4.44, 10.022, 18.487], [6.078, 5.204, 23.698], [1.076, 1.307, 15.013], [3.635, 5.204, 23.743], [6.165, 3.507, 19.609], [9.154, 9.122, 15.287], [7.166, 5.008, 20.136], [6.08, 8.706, 23.693], [7.441, 5.201, 22.22], [8.032, 7.349, 15.375], [2.376, 5.532, 16.349], [6.11, 3.292, 15.914], [10.781, -0.238, 16.183], [8.677, 1.109, 11.451], [2.72, 9.326, 10.798], [6.729, 0.838, 12.587], [9.996, 5.203, 19.624], [8.525, 9.62, 12.599], [3.238, 4.513, 12.4], [9.347, 1.543, 13.492], [7.898, 4.782, 15.691], [4.597, 4.202, 14.911], [3.602, 8.479, 14.11], [4.518, 4.03, 18.468], [4.804, 7.27, 12.758], [1.477, 4.002, 11.275], [2.571, 4.178, 14.573], [4.406, 1.675, 16.786], [6.438, 1.298, 15.242]]}, "run_times": ["melt and quench of 2 cells with the learned potential PET-MAD, 64 runs (164 atoms): 2,868 to 4,470 s each on 4 vCPUs (AMD EPYC, Intel Xeon).", "r²SCAN relaxation in VASP, 128 runs (164 atoms): 917 to 5,126 s each on 16 vCPUs (AMD EPYC, Intel Xeon).", "HSE06 single point in VASP, 4 runs (164 atoms): 1,371 to 2,022 s each on 16 vCPUs (AMD EPYC, Intel Xeon)."]}